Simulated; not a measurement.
{"material": "amorphous Al₅₈Si₄₂ oxynitride with 37% N", "family": "silicate glasses and oxynitrides", "design": {"base": "Al", "second": "Si", "second_percent": 42, "third": null, "third_percent": 0, "fourth": null, "fourth_percent": 0, "nitrogen": 37}, "nominal_atomic_percent": {"Al": 23.74, "N": 21.85, "O": 37.21, "Si": 17.19}, "method": "One cell of this glass, which learned potentials quenched from the melt and DFT then relaxed. One cell's values scatter about the glass's. Springs kept the hot anions from pairing. So fast a quench leaves more disorder than a real glass has, and the composition may really crystallise or unmix. VASP then calculated the cells in r²SCAN+rVV10 at one k-point, without spin. A cell counts as relaxed if no force is over 0.15 eV/Å. A learned potential proposes how the ions follow a strain or a field, and directions in which it slides are pinned. That can leave one cell's modulus a fifth too high. The moduli are Voigt's averages, an upper bound. Neighbours are counted within 1.32 times the cation's usual distance to its three nearest anions, and their means are over the cations. The mean bond length averages each kind of bond's median. The formation energy is from the elements' crystals and molecules, whose runs had their own cutoff and k-meshes, with no correction. The electrons' responses are plain r²SCAN's. The spectrum is of independent electrons on a finer mesh, with the empty bands raised by HSE06's shift. Tauc's line is fitted where α is 30,000 to 200,000 per cm, and no gap is given where it ends well below the cells' lowest transitions. The index is at 633 nm, from ε∞ in a finite field, with that spectrum's dispersion.", "check_against_measurements": {"summary": "Against measurements on dense films and bulk glasses of oxides and oxynitrides, this method's mean error, and its root-mean-square error in a change, were: density 1% low and 5% (45 cases); Young's modulus 18% low and 21% (29 cases); index 1% high and 3% (34 cases); dielectric constant κ 3% low and 37% (76 cases); Tauc gap 13% low and 23% (31 cases, and 1 with no value). Over amorphous materials of all sorts, they were 1% high and 2% for 50 bond lengths, and 1% high and 13% for 53 coordination numbers. No formation energy or thermal conductivity was compared.", "properties": {"density": {"bar": "met", "least_change_taken_as_resolved": "12%"}, "Young's modulus": {"bar": "missed, with an error in a change of 21% (23% among films), against a bar of 11% and 64% for predicting no change", "least_change_taken_as_resolved": "26%"}, "refractive index": {"bar": "missed, with an error in a change of 4.1% among films, against a bar of 3.5% and 19% for predicting no change", "least_change_taken_as_resolved": "7%"}, "dielectric constant κ": {"bar": "missed, with an error in a change of 37% (45% among films), against a bar of 15% and 90% for predicting no change", "least_change_taken_as_resolved": "45%"}, "Tauc gap": {"bar": "missed, with an error in a change of 23%, against a bar of 9% and 39% for predicting no change", "least_change_taken_as_resolved": "26%"}, "mean bond length": {"bar": "missed, with an error in a change of 2.7% among films, against a bar of 2% and 22% for predicting no change", "least_change_taken_as_resolved": "4%"}, "mean coordination number": {"bar": "missed, with an error in a change of 13% (15% among films), against a bar of 10% and 69% for predicting no change", "least_change_taken_as_resolved": "17%"}}}, "atoms_in_the_cell": {"Al": 24, "N": 22, "O": 37, "Si": 17}, "density_g_per_cm3": 2.929, "youngs_modulus_gpa": 153.124, "mean_coordination": 4.244, "mean_bond_length_angstrom": 1.788, "formation_energy_ev_per_atom": -2.33, "static_dielectric_constant": 9.299, "refractive_index": 1.774, "tauc_gap_ev": 5.151, "bulk_modulus_gpa": 118.357, "shear_modulus_gpa": 59.61, "electronic_dielectric_constant": 3.082, "hse06_gap_between_levels_at_gamma_ev": 4.505, "failures": [], "structure_from_the_learned_potential": {"cubic_cell_side_angstrom": 10.475, "positions_angstrom": {"Al": [[10.047, 2.106, 8.067], [0.82, 9.406, 4.531], [2.357, 1.132, 4.202], [7.323, 1.835, 9.835], [7.672, 3.045, 2.555], [7.264, 10.138, 4.1], [4.19, 9.206, 4.766], [3.818, 8.755, 8.285], [5.493, 3.399, 6.601], [0.612, 8.017, 7.498], [8.66, 8.712, 6.763], [9.409, 8.604, 2.246], [7.844, 9.071, 9.253], [10.423, 2.771, 2.103], [3.593, 3.618, 3.808], [4.366, 0.603, 7.041], [4.234, 5.908, 5.323], [2.367, 8.151, 0.5], [2.062, 0.294, 8.23], [0.564, 5.276, 9.184], [2.611, 3.742, 0.81], [6.037, 8.15, 6.915], [5.626, 4.045, 9.491], [9.787, 4.261, 5.006]], "N": [[3.051, 2.514, 9.987], [3.88, 0.138, 8.908], [2.582, 1.198, 6.626], [5.799, 1.605, 6.655], [7.438, 3.869, 9.686], [8.64, 5.746, 5.169], [7.193, 4.297, 6.896], [10.328, 8.262, 5.711], [7.251, 9.676, 7.529], [8.159, 1.866, 8.073], [1.915, 3.844, 7.372], [9.791, 3.805, 8.86], [4.548, 4.008, 8.064], [5.303, 5.561, 10.47], [9.545, 8.42, 8.491], [10.317, 2.612, 6.232], [10.13, 1.053, 1.279], [9.576, 5.967, 10.158], [9.323, 2.861, 3.74], [4.569, 9.264, 6.551], [8.238, 0.671, 5.42], [5.465, 9.992, 3.716]], "O": [[7.649, 7.177, 7.158], [2.092, 2.895, 4.69], [1.855, 9.813, 0.578], [5.608, 2.141, 9.807], [1.322, 3.762, 1.884], [0.748, 6.229, 7.668], [5.861, 6.509, 5.782], [2.54, 9.818, 4.447], [2.996, 6.212, 6.498], [9.314, 8.571, 0.556], [9.505, 7.19, 3.147], [0.398, 0.641, 4.666], [2.202, 4.799, 9.769], [8.212, 9.961, 2.477], [7.67, 1.883, 1.136], [0.785, 5.146, 5.263], [0.451, 9.36, 2.75], [4.071, 4.017, 1.891], [5.085, 7.382, 8.233], [6.553, 1.793, 3.242], [6.647, 4.411, 2.225], [7.895, 0.092, 10.2], [9.142, 3.83, 1.351], [0.528, 0.867, 8.651], [3.881, 7.532, 4.381], [3.906, 8.02, 10.127], [2.467, 7.35, 2.027], [1.835, 1.193, 2.525], [4.638, 0.845, 1.281], [7.926, 8.478, 4.882], [3.998, 1.829, 3.679], [4.994, 6.489, 2.395], [4.716, 4.124, 5.169], [6.703, 7.999, 10.083], [3.129, 5.368, 3.83], [1.117, 7.418, 9.984], [2.043, 8.959, 7.881]], "Si": [[1.662, 2.58, 6.264], [9.969, 7.576, 9.94], [1.015, 0.122, 1.685], [5.35, 5.111, 1.631], [5.341, 7.161, 9.863], [9.585, 1.615, 4.983], [8.126, 3.633, 8.121], [8.56, 0.521, 1.19], [9.148, 7.293, 4.69], [4.23, 1.272, 10.188], [5.176, 0.975, 2.884], [7.329, 5.842, 6.223], [1.661, 5.365, 6.573], [8.911, 4.46, 10.355], [7.286, 0.847, 6.885], [3.035, 3.702, 8.692], [3.515, 6.732, 3.019]]}}, "structure_relaxed_by_dft": {"cubic_cell_side_angstrom": 10.471, "positions_angstrom": {"Al": [[10.053, 2.124, 8.07], [0.834, 9.394, 4.541], [2.36, 1.131, 4.203], [7.333, 1.838, 9.833], [7.681, 3.049, 2.542], [7.272, 10.112, 4.099], [4.201, 9.204, 4.761], [3.812, 8.74, 8.268], [5.48, 3.399, 6.604], [0.601, 8.011, 7.496], [8.654, 8.7, 6.756], [9.408, 8.595, 2.258], [7.831, 9.072, 9.235], [10.432, 2.764, 2.105], [3.588, 3.615, 3.806], [4.364, 0.599, 7.041], [4.227, 5.902, 5.322], [2.356, 8.135, 0.491], [2.061, 0.288, 8.22], [0.563, 5.317, 9.215], [2.62, 3.75, 0.814], [6.035, 8.146, 6.909], [5.614, 4.029, 9.494], [9.786, 4.258, 4.995]], "N": [[3.071, 2.526, 9.991], [3.871, 0.132, 8.899], [2.584, 1.198, 6.618], [5.794, 1.605, 6.656], [7.429, 3.861, 9.684], [8.633, 5.731, 5.165], [7.181, 4.294, 6.898], [10.326, 8.249, 5.714], [7.246, 9.671, 7.509], [8.164, 1.868, 8.068], [1.91, 3.844, 7.368], [9.791, 3.826, 8.856], [4.541, 4.014, 8.063], [5.299, 5.559, 10.464], [9.533, 8.423, 8.49], [10.311, 2.613, 6.226], [10.129, 1.048, 1.274], [9.536, 5.985, 10.159], [9.32, 2.852, 3.735], [4.566, 9.257, 6.551], [8.232, 0.669, 5.412], [5.477, 9.993, 3.713]], "O": [[7.642, 7.171, 7.152], [2.091, 2.894, 4.686], [1.855, 9.797, 0.584], [5.614, 2.124, 9.793], [1.334, 3.758, 1.895], [0.737, 6.227, 7.674], [5.854, 6.507, 5.769], [2.552, 9.817, 4.449], [2.988, 6.214, 6.496], [9.324, 8.595, 0.568], [9.51, 7.169, 3.143], [0.403, 0.633, 4.676], [2.198, 4.801, 9.774], [8.214, 9.956, 2.48], [7.677, 1.877, 1.134], [0.778, 5.154, 5.263], [0.453, 9.356, 2.76], [4.083, 4.023, 1.899], [5.083, 7.367, 8.222], [6.547, 1.823, 3.231], [6.672, 4.435, 2.217], [7.885, 0.089, 10.186], [9.152, 3.819, 1.34], [0.541, 0.883, 8.657], [3.872, 7.532, 4.381], [3.894, 8.01, 10.114], [2.454, 7.328, 2.015], [1.831, 1.192, 2.529], [4.636, 0.842, 1.281], [7.94, 8.474, 4.882], [3.996, 1.828, 3.678], [4.991, 6.497, 2.4], [4.708, 4.12, 5.17], [6.691, 8.011, 10.077], [3.129, 5.364, 3.829], [1.106, 7.384, 9.982], [2.031, 8.952, 7.878]], "Si": [[1.659, 2.577, 6.26], [9.949, 7.587, 9.942], [1.014, 0.119, 1.689], [5.362, 5.121, 1.633], [5.333, 7.156, 9.854], [9.58, 1.611, 4.981], [8.125, 3.638, 8.118], [8.559, 0.508, 1.179], [9.155, 7.272, 4.689], [4.23, 1.26, 10.18], [5.185, 0.982, 2.883], [7.321, 5.836, 6.218], [1.65, 5.365, 6.58], [8.899, 4.467, 10.349], [7.285, 0.852, 6.879], [3.029, 3.706, 8.689], [3.504, 6.731, 3.02]]}}, "run_times": ["melt and quench on the learned potential PET-MAD-S 1.6 (with VASP's single points, to correct its pressure), 6 runs (98 to 100 atoms): 4,850 to 7,965 s each on 4 vCPUs (AMD EPYC, Intel Xeon).", "r²SCAN+rVV10 relaxation in VASP, 6 runs (98 to 100 atoms): 240 to 401 s each on 16 vCPUs (AMD EPYC, Intel Xeon).", "r²SCAN response to a field in VASP, 4 runs (98 to 100 atoms): 386 to 1,027 s each on 16 vCPUs (AMD EPYC, Intel Xeon).", "r²SCAN+rVV10 force constants in VASP, 4 runs (98 to 100 atoms): 380 to 631 s each on 16 vCPUs (AMD EPYC).", "r²SCAN+rVV10 elastic constants in VASP, 6 runs (98 to 100 atoms): 502 to 1,014 s each on 16 vCPUs (AMD EPYC, Intel Xeon).", "HSE06 levels in VASP, 4 runs (98 to 100 atoms): 81 to 133 s each on 16 vCPUs (AMD EPYC, Intel Xeon).", "r²SCAN optical spectrum in VASP, 4 runs (98 to 100 atoms): 279 to 553 s each on 16 vCPUs (AMD EPYC)."]}